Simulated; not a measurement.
{"formula": "BaMo0.2Zr0.8(PO4)2", "space_group": "C2/m", "property": "random alloy", "of": {"alloy": "BaMo1-xZrx(PO4)2", "x": 0.8}, "method": {"name": "r²SCAN+U (U = 2.7 eV on Mo) on a special quasirandom cell of 120 atoms, at 0 K and without the entropy of mixing; the gap is HSE06's without spin–orbit coupling, from that cell's highest filled level to its lowest empty one", "program": "The DFT code, and icet 4.0 for the arrangement", "known_error": "In our one test on a magnet of a 4d or 5d metal HSE06's gap was about 2 eV wider than the measured one, and in 44 magnetic insulators of 3d metals it missed by 0.7 eV on average."}, "notes": ["The gap is that of one small arrangement, whose outermost levels may lie on a few atoms, so it can differ in a larger cell.", "In our tests two codes' mixing energies differed by up to 1.3 meV per atom, which here would be 0.10 eV in the interaction parameter.", "r²SCAN+U can choose the wrong magnetic order for an end member, or give one to a crystal that really has none.", "The cell holds only 2 Mo atoms, so it is a rough stand-in for a random alloy.", "The distances are means over each shared site's 6 nearest atoms."], "values": {"band_gap_eV": 2.05, "mixing_energy_meV_per_atom": 0.9, "interaction_parameter_eV_per_shared_site": 0.069, "formation_energy_eV_per_atom": -3.081, "net_spin_moment_μB_per_atom": null, "mean_sizes_of_spin_moments_in_atomic_spheres_μB": {"Mo": 1.11}, "density_g_per_cm3": 3.9, "volume_Å3_per_atom": 14.87, "volume_above_vegards_law_percent": 0.1, "mean_nearest_neighbour_distances_Å": {"Mo–O": 2.03, "Zr–O": 2.08}}, "structure": {"cell": {"a": 8.492, "b": 5.325, "c": 7.909, "beta": 93.59}, "sites": [["Ba", "2a", 0, 0, 0], [{"Mo": 0.2, "Zr": 0.8}, "2c", 0, 0, 0.5], ["P", "4i", 0.3651, 0, 0.718], ["O", "4i", 0.2305, 0, 0.5792], ["O", "4i", 0.3117, 0, 0.8962], ["O", "8j", 0.0329, 0.2641, 0.3098]], "relaxed_in": "r²SCAN+U", "starting_structure": "one between the relaxed BaMo(PO4)2 and BaZr(PO4)2, both begun in the structure of BaMo(PO4)2, which is a measured one from the Crystallography Open Database"}, "ground_state": {"method": "r²SCAN+U", "program": "dft", "energy_above_hull_meV_per_atom": 1}, "notes_on_the_results": {"notes": ["The cell's spins were started in the antiferromagnetic order that was found for BaMo(PO4)2, with its ions' orbitals filled as in the end members. No other start was tried, so a lower state may exist, and a real alloy's spins may be disordered. The mixing energy is taken from each end member's own lowest state, which for BaZr(PO4)2 has no moments.", "The cell's net moment of 0.03 μB per atom doesn't count as a value, since it depends on how this one arrangement shares the atoms between the two directions of spin.", "The structure is the supercell's average, in BaMo(PO4)2's symmetry, and the atoms lie up to 0.21 Å from its sites. A learned potential took the relaxation's first steps, and DFT finished it.", "The formation energy is relative to bcc Ba, Mo's fitted energy, ω-Zr (not its usual form), black P (measured enthalpies usually start from red P or else from white P, which lies higher) and O₂'s fitted energy."]}, "run_times": {"this_property": ["r²SCAN+U single point, 13 runs: from 5 s (12 atoms, 63 k-points, light settings) to 23 s (12 atoms, 60 k-points, spin-polarised) on 4 vCPUs, summing to 2.6 min.", "r²SCAN+U single point, 9 runs (spin-polarised): from 7 s (24 atoms, 36 k-points, light settings) to 39 s (24 atoms, 120 k-points) on 16 vCPUs (AMD EPYC), summing to 2.3 min.", "r²SCAN+U search for the lowest filling of the orbitals, 3 runs (spin-polarised, light settings): from 21 s (24 atoms, 12 k-points) to 67 s (12 atoms, 18 k-points) on 4 vCPUs, summing to 2.2 min.", "r²SCAN+U relaxation, 3 runs (spin-polarised): from 14 s (12 atoms, 63 k-points, 8 steps) to 39 s (24 atoms, 45 k-points, 12 steps) on 16 vCPUs, summing to 68 s.", "r²SCAN+U single point with band energies, 2 runs (24 atoms, 120 k-points, spin-polarised): 24 s (bands at 45 k-points) and 40 s (bands at 147 k-points) on 16 vCPUs (AMD EPYC).", "The learned potential PET-MAD, first guess at the structure, which DFT may not use (24 atoms): 14 s on 4 vCPUs (Intel Xeon).", "r²SCAN single point, 4 runs: from 9 s (12 atoms, 224 k-points) to 17 s (24 atoms, 112 k-points) on 16 vCPUs (AMD EPYC), summing to 52 s.", "r²SCAN relaxation, 2 runs (24 atoms): 14 s (36 k-points, 6 steps) and 14 s (16 k-points, 7 steps) on 16 vCPUs (AMD EPYC).", "r²SCAN single point with band energies, 2 runs (12 atoms, 224 k-points): 10 s (bands at 194 k-points) and 10 s (bands at 68 k-points) on 16 vCPUs (AMD EPYC).", "The learned potential PET-OMat, relaxations of the shaken end members, with the choice of their supercell (120 atoms): 2.8 min on 4 vCPUs (AMD EPYC).", "icet and the learned potential PET-OMat, search for a special quasirandom structure, and its relaxation to start DFT from (120 atoms): 1.9 min on 4 vCPUs (AMD EPYC).", "r²SCAN+U relaxation (120 atoms, 8 k-points, spin-polarised, 7 steps): 6.5 min on 16 vCPUs (AMD EPYC).", "r²SCAN+U single point (120 atoms, 30 k-points, spin-polarised): 8.2 min on 16 vCPUs (AMD EPYC).", "r²SCAN+U single point with band energies, 2 runs (120 atoms, 30 k-points, spin-polarised): 10 min (bands at 15 k-points) and 17 min (bands at 62 k-points) on 16 vCPUs (AMD EPYC).", "HSE06 single point with band energies, 2 runs (120 atoms, 4 k-points, bands at 1 k-point, spin-polarised): 5.0 to 5.2 min each on 32 vCPUs (AMD EPYC).", "PBEsol+U single point, 2 runs (120 atoms, 2 k-points, spin-polarised): 20 to 28 s each on 16 vCPUs (AMD EPYC).", "PBEsol+U search for the lowest filling of the orbitals (120 atoms, 2 k-points, spin-polarised, light settings): 14 min on 16 vCPUs (AMD EPYC).", "Together these used 23 vCPU-hours.", "Its runs, timed or not, include those on its pure end members."]}}